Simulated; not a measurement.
{"formula": "W4Mn3", "space_group": "P6/mmm", "property": "magnetic ground state among collinear orders", "method": {"name": "r²SCAN", "program": "dft", "known_error": "On metals of V to Ni other than oxides and halides in our tests, it told rightly whether a magnet has a net moment or is an antiferromagnet in 82 of 96, made strong magnets' net moments 14% too large on average, and gave moments to 13 of 22 that have no magnetic order. Its competing phases and elements may have used any of our builds. Put on one zero, their energies agreed within 0.13 meV per atom in nine of ten, but about one magnetic run in fifty ended in another state."}, "notes": ["The moments are spins alone, and a site's is that within a sphere whose radius is about 0.4 of its atom's shortest bond.", "The values with spin–orbit coupling rest on a further run, with no atom moved and the spins started along c. All the others leave it out.", "Plain r²SCAN's moments in the antiferromagnetic metals that we tested were about right where the measured ones are large, but 1 to 2 μB too high where those are about 2 μB or less. Plain r²SCAN also gives moments, small or large, to many metals that have no magnetic order."], "caution": "Some of these results are doubtful; see the notes after them.", "values": {"magnetic_order": "antiferromagnetic", "kind_of_order_is_decided_in_this_method": true, "net_moment_μB_per_formula_unit": 0.0, "site_moments_μB": {"Mn": [2.49, -2.49, 2.46, -2.46]}, "with_spin_orbit": {"sizes_of_spin_moments_μB": {"Mn": 2.46}}, "without_it_on_the_same_k_points": {"sizes_of_spin_moments_μB": {"Mn": 2.46}}, "list_of_orders": [{"order": "spins opposed in 2/3 of the Mn–Mn pairs at 2.40 Å, 2/3 at 4.15 Å and all at 4.89 Å", "energy_meV_per_magnetic_atom": -9.7}, {"order": "parallel spins (1.7 μB on Mn)", "energy_meV_per_magnetic_atom": 0}, {"order": "spins opposed in none of the Mn–Mn pairs at 2.40 Å, none at 4.15 Å and all at 4.89 Å (1.9 μB on Mn)", "energy_meV_per_magnetic_atom": 2.7}, {"order": "spins opposed in 1/3 of the Mn–Mn pairs at 2.40 Å, 2/3 at 4.15 Å and all at 4.89 Å", "energy_meV_per_magnetic_atom": 8.4}, {"order": "the ground state's order (spins opposed in 2/3 of the Mn–Mn pairs at 2.40 Å, 1/3 at 4.15 Å and all at 4.89 Å)", "energy_meV_per_magnetic_atom": 21}]}, "structure": {"cell": {"a": 4.841, "c": 4.913}, "sites": [["W", "2c", "1/3", "2/3", 0], ["W", "2e", 0, 0, 0.2477], ["Mn", "3g", 0.5, 0, 0.5]], "relaxed_in": "r²SCAN", "starting_structure": "a calculated one from the Alexandria database"}, "ground_state": {"method": "r²SCAN", "program": "dft", "energy_above_hull_meV_per_atom": 141}, "notes_on_the_results": {"notes": ["By their coarse meshes of k-points, the list's energies can be several meV off.", "Spins are opposed in 2/3 of the Mn–Mn pairs at 2.42 Å.", "This is the lowest state found from 15 collinear starts. The list's distances and energies, per Mn, are from rougher runs with fewer k-points, on the structure relaxed from parallel spins. With the two compared states relaxed and with the full k-points, this state lies 32 meV per Mn below parallel spins. The order that is lowest in the list ends 16.5 meV per Mn above this one. The list leaves out further states, from +19.2 up.", "In its magnetic order, a distortion strains the crystal by up to 0.3% and shifts atoms by up to 0.07 Å, which is averaged out in the structure that is given."]}}